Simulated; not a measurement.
{"property": "adsorption energy", "adsorbate": "SiCl4", "adsorbate_name": "silicon tetrachloride", "adsorbate_formula": "Cl4Si", "surface": "bare tetragonal SrTiO₃(001), SrO-ended", "series": ["Adsorption of the chlorosilanes on bare tetragonal SrTiO₃(001), SrO-ended, changing the number of Cl", "Adsorption of the compounds MCl4 on bare tetragonal SrTiO₃(001), SrO-ended, changing the central atom M", "Adsorption of SiCl4 on bare TiO₂ and SrTiO₃, changing the form and face"], "definition": "The energy of the slab with one adsorbate, less those of the relaxed clean slab and the free adsorbate, so that a negative one means binding. It has no zero-point, thermal or spin–orbit term.", "method": "Plane-wave PAW DFT in our DFT code, with a dipole correction and Gaussian smearing of 0.01 eV, extrapolated to none. r²SCAN+rVV10 relaxed the slabs at a cutoff of 570 eV with a shifted 2×2 mesh. rev-vdW-DF2, RPBE-D3, HSE06-D3 and ωB97M-V are self-consistent single points on those structures, at 510 eV (570 for ωB97M-V). D3 is the dftd3 library's, with zero damping for RPBE and Becke–Johnson damping for HSE06. VASP 6.6.1 repeated the main single points at 600 eV, from two starts of the spins and with a free moment. In at least one of VASP's single points the second start didn't finish, so the first was taken. The free adsorbate is in a box, at Γ. Our DFT code's cutoffs are the middle of a smooth edge, and its single points have its search for lower electronic states. The slab's runs have no spin, and that with the adsorbate was tested for a magnetic state.", "slab": "The slab was cut from the bulk crystal, with 5 planes, of which the lowest 2 are held. Its back is bare and relaxed. Its cell has 24 Sr, 56 O and 16 Ti, and one adsorbate on one side, which is 0.83 per nm².", "search": "The learned potential PET-MAD with D3 and another learned potential proposed poses from 208 starts and 48 further moves. DFT took a few steps in 7 trials, and went on to relax 3. The search was for the whole molecule, and didn't look for its reactions, whose products may lie much lower. Starts were put in contact, so a barrier may lie between the gas and a structure here.", "known_errors": "Against 25 measured energies of small molecules on bare MgO, TiO₂ and ZnO, r²SCAN+rVV10 passed our check. It missed them by 0.12 eV on average (20% of their mean), always binding too strongly, and changes between like cases by 0.08 eV (23%). The other methods' errors in the energies were 9% in rev-vdW-DF2, 17% in RPBE-D3, 24% in HSE06-D3 and 19% in ωB97M-V. None of those adsorbates had Cl or Si, so this case counts as unchecked. In 76 adsorptions of molecules on silicon and, less often, its oxide and nitride, mostly weak ones, the mean differences from our values corrected to CCSD(T) were 8% (0.05 eV) for r²SCAN+rVV10, 10% for rev-vdW-DF2, 12% for ωB97M-V, 15% for RPBE-D3 and 17% for HSE06-D3. In 70 random cases, two searches that were at least as thorough as this one differed by over 0.05 eV in five (by up to 1.2 eV, or about 50%), and in a sixth only one of them found a minimum with the molecule whole. So a lower structure is missed in a few per cent or more. In 25 cases, 1.3 to 2 times the area moved the energy by 0.02 eV on average (1%), and 0.19 at most. In 27 cases on nine crystalline faces, a slab half as thick again moved it by 0.01 eV on average (1%) and 0.08 at most, but on rutile TiO₂(110) the thickness moved it by up to 0.3 eV (12%).", "notes": ["This slab is the plain cut of the crystal's low-temperature form, and leaves out any reconstruction of the real face."], "adsorption_energy_eV": {"r²SCAN+rVV10": -3.31, "rev-vdW-DF2": -3.06, "RPBE-D3": -3.1, "HSE06-D3": -3.73, "ωB97M-V": -3.44, "r²SCAN+rVV10 in VASP": -3.26}, "agreement": "The 5 functionals agree on the sign. They span 0.67 eV, or 20% of r²SCAN+rVV10's value.", "in_r²SCAN+rVV10": {"geometry": {"about": "A bond here is a distance within 0.4 Å of the sum of two covalent radii, or 0.3 Å with H.", "binding": "Its Si is bonded to 1 O of the surface; 4 of its Cl are each bonded to 1 Sr of the surface. Within the slab 1 Ti–O bond opened.", "bonds_to_the_surface": {"adsorbate Si (which had bonds to 4 Cl) to surface O (which had bonds to 4 Sr and 1 Ti)": {"ang": [1.6], "bond_index_ICOBI": [0.95]}, "adsorbate Cl (which had bonds to 1 Si) to surface Sr (which had bonds to 8 O)": {"ang": [2.97, 2.97, 2.97, 2.97], "bond_index_ICOBI": [0.12, 0.12, 0.12, 0.12]}}, "height_of_its_lowest_Si_over_the_outermost_O_and_Sr_ang": 2.23, "its_most_changed_bonds_free_and_adsorbed_ang": {"Si–Cl": [[2.022, 2.214], [2.022, 2.214], [2.022, 2.214], [2.022, 2.214]]}, "largest_move_in_the_slab_but_for_H_ang": {"O": 0.59}, "shortest_distance_to_its_periodic_images_ang": 6.74}, "parts_of_the_energy_eV": {"straining_the_slab": 1.4, "straining_the_adsorbate": 4.25, "joining_the_two_in_those_shapes": -8.96}, "rVV10's_term_within_the_whole_eV": -0.37, "bader_charges_e": {"net_on_the_adsorbate's_atoms": -0.1, "at_its_closest_bonds_before_and_after": {"adsorbate Si (which had bonds to 4 Cl)": [3.03, 3.01], "surface O (which had bonds to 4 Sr and 1 Ti)": [-1.39, -1.63], "adsorbate Cl (which had bonds to 1 Si)": [-0.76, -0.78], "surface Sr (which had bonds to 8 O)": [1.61, 1.62]}}, "dipole_of_the_free_adsorbate_debye": 0.0, "shift_of_the_vacuum_level_on_adsorption_eV": 1.89, "vibrations": {"about": "Harmonic and unscaled. The slab is fixed but for atoms bonded to the adsorbate (unless 6.5 or more times as heavy as their partner), so some modes are partly the slab's. The zero-point change is with all of it fixed. The adsorbed list has only modes with over 12% of their kinetic energy on the adsorbate, so it may lack the Si–O stretching against the surface, in which mostly the slab's lighter atom moves. Modes against the surface are rough, and those under 100 cm⁻¹ aren't listed.", "free_per_cm": [614, 611, 611, 416, 218, 218, 218, 145, 145], "adsorbed_per_cm": [963, 433, 433, 379, 318, 318, 275, 243, 224, 224, 223, 198, 164, 164, 150], "change_of_zero_point_energy_on_adsorption_eV": 0.02}, "other_relaxed_structures": [{"binding": "Its Si is bonded to 1 O of the surface; 4 of its Cl are each bonded to 2 Sr of the surface. Within the slab 1 Ti–O bond opened.", "closest_bonds": ["adsorbate Si (which had bonds to 4 Cl) to surface O (which had bonds to 4 Sr and 1 Ti), 1.60 Å", "adsorbate Cl (which had bonds to 1 Si) to surface Sr (which had bonds to 8 O), 3.25 Å"], "energy_from_the_same_zero_eV": -3.29}], "structure": {"about": "In Å, from the slab's nearest atom, with z along the outward normal.", "cell_ang": [[11.005, 0.0, 0.0], [0.0, 11.005, 0.0], [0.0, 0.0, 29.0]], "adsorbate": ["Si 0.00 0.00 1.60", "Cl -2.13 0.05 2.20", "Cl 0.06 2.13 2.20", "Cl -0.05 -2.13 2.20", "Cl 2.13 -0.05 2.19"], "nearest_atoms_of_the_slab": ["O 0.00 0.00 0.00", "Sr 2.83 -0.01 -0.69", "Sr 0.01 2.83 -0.69", "Sr -2.82 0.01 -0.69", "Sr 0.00 -2.82 -0.69", "O -2.82 -2.83 -0.61", "O 2.84 -2.83 -0.61", "O -2.82 2.83 -0.61", "O 2.84 2.83 -0.61", "Ti 0.01 0.00 -2.65"]}}, "orbital_levels_from_the_vacuum_eV": {"about": "A thin slab's edges differ from a thick crystal's, and may be those of either face. An empty level within 1.2 eV of the vacuum is left out.", "r²SCAN+rVV10": {"clean_slab_over_the_whole_zone": {"highest_filled": -4.12, "lowest_empty": -1.72}, "free_adsorbate": {"highest_filled": -8.47, "lowest_empty": -1.39}, "clean_slab_on_the_mesh": {"highest_filled": -4.13, "lowest_empty": -1.39}, "with_the_adsorbate_on_the_mesh": {"highest_filled": -5.99, "lowest_empty": -3.26, "shares_of_those_on_the_adsorbate": [0.0, 0.0]}}, "HSE06": {"clean_slab_over_the_whole_zone": {"highest_filled": -4.76, "lowest_empty": -1.23}, "free_adsorbate": {"highest_filled": -9.15, "lowest_empty": -1.26}, "with_the_adsorbate_on_the_mesh": {"highest_filled": -6.67, "lowest_empty": -2.81, "shares_of_those_on_the_adsorbate": [0.0, 0.0]}}}, "runs_below": "They are those on the slab with its adsorbate, and any that ran out of memory. The references' had like inputs, and are left out with their warnings. The first steps were stopped after six on purpose, which our DFT code can call a failure.", "run_times": ["relaxations with a learned potential, and not DFT (101 atoms): 29 s on one shared H100.", "search for poses with the learned potential PET-MAD-S 1.6.0 and D3 (101 atoms): 757 s on 16 vCPUs (Intel Xeon).", "r²SCAN+rVV10 first steps from several poses in our DFT code, 2 runs (101 atoms): 779 to 849 s each on 8 vCPUs (AMD EPYC, Intel Xeon).", "r²SCAN+rVV10 relaxation in our DFT code, 3 runs (101 atoms): 151 to 261 s each on 8 vCPUs (AMD EPYC).", "r²SCAN+rVV10 forces at displaced structures, for vibrations, in our DFT code (101 atoms): 4,035 s on 8 vCPUs (AMD EPYC).", "r²SCAN+rVV10 single point in our DFT code, 2 runs (101 atoms): 424 to 538 s each on 16 vCPUs (AMD EPYC).", "rev-vdW-DF2 and RPBE single points in our DFT code (101 atoms): 173 s on 8 vCPUs (AMD EPYC).", "HSE06 single point in our DFT code (101 atoms): 27 s on one H200.", "ωB97M-V single point in our DFT code (101 atoms): 58 s on one H200."]}